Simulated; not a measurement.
{"formula": "Sr2Pd6P3", "space_group": "P-62m", "property": "plasma frequency and Fermi velocity", "method": {"name": "r²SCAN", "program": "The DFT code and BoltzTraP2 26.3.1", "known_error": "In our tests on 28 metals, its plasma frequencies missed the measured ones by 13% in the median and were mostly too high, most of all in the magnets Fe and FeSn, at 1.7 and 2.6 times the measured."}, "notes": ["BoltzTraP2 interpolated the bands from 96 irreducible k-points. The sums over the Fermi surface are at 300 K, without spin–orbit coupling. The plasma frequency is Drude's, unscreened. All electrons are taken to have one mean free path λ, which isn't calculated. Correlations that make electrons heavier are left out."], "values": {"plasma_frequency_eV": 2.75, "rms_fermi_velocity_1e5_m_per_s": 4.81, "resistivity_times_mean_free_path_1e-16_ohm_m2": 32.2, "lowest_plasma_frequency_eV": 2.5, "highest_plasma_frequency_eV": 3.2, "resistivity_times_mean_free_path_along_best_axis_1e-16_ohm_m2": 22.3, "resistivity_times_mean_free_path_along_worst_axis_1e-16_ohm_m2": 41.3}, "structure": {"cell": {"a": 7.333, "c": 4.289}, "sites": [["Sr", "2c", "1/3", "2/3", 0], ["Pd", "3f", 0.2123, 0, 0], ["Pd", "3g", 0.6986, 0, 0.5], ["P", "3g", 0.3592, 0, 0.5]], "relaxed_in": "r²SCAN", "starting_structure": "a calculated one from the Alexandria database"}, "ground_state": {"method": "r²SCAN", "program": "dft", "energy_above_hull_meV_per_atom": 49, "magnetic_order": "none"}, "notes_on_the_results": {"notes": ["The plasma frequency is 2.50 eV in the ab plane and 3.20 along c, with a root mean square of 2.75. On their own k-mesh, these sums have 0.23 states per eV and atom at the Fermi level.", "The resistivity times λ is 41.3 × 10⁻¹⁶ Ω m² in the ab plane and 22.3 along c, with a harmonic mean of 32.2."]}, "run_times": {"this_property": ["r²SCAN single point with band energies (11 atoms, 243 k-points, bands at 48 k-points): 29 s on 4 vCPUs (AMD EPYC).", "r²SCAN single point with band energies, 2 runs (11 atoms, 243 k-points): 14 s (bands at 96 k-points) and 31 s (bands at 320 k-points) on 16 vCPUs (AMD EPYC).", "BoltzTraP2, band interpolation and Boltzmann transport, 2 runs (11 atoms, 5 bands): 3 s (48 irreducible k-points) and 3 s (96 irreducible k-points) on 4 vCPUs (AMD EPYC).", "Together these used 14 vCPU-minutes."]}}